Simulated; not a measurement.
{"formula": "RbGaSn2F8", "space_group": "P-1", "property": "Mössbauer parameters", "of": {"nucleus": "119Sn"}, "method": {"name": "r²SCAN+rVV10", "program": "dft", "known_error": "In our tests its isomer shifts missed 27 measured ones by 0.12 mm/s on average, and its splittings were typically a quarter off, and too large for tin(II)."}, "notes": ["The parameters are for atoms at rest. Velocities are for the γ ray of 23.87 keV. The splitting has the sign of eQVzz, for the excited level's tabulated quadrupole moment Q of −132 mb (Stone, IAEA, INDC(NDS)-0833, 2021).", "The isomer shift is against CaSnO₃ or SnO₂, from the density at the nucleus by a straight line that is fitted to the measured shifts of 27 sites. How well it ranks similar crystals hasn't been tested.", "Spin–orbit coupling is left out, which can move the gradients at and beside Sn. In our tests it moved some heavy elements' by next to nothing, and Bi's in Bi₂Se₃ by over half.", "The remaining notes are on the crystal's structure and ground state.", "The gap of a halide in r²SCAN+rVV10 is typically 25 to 35% too narrow, by our tests."], "caution": "The crystal's structure or ground state is in some doubt; see the notes after the results.", "structure": {"cell": {"a": 4.906, "b": 6.407, "c": 6.647, "alpha": 107.01, "beta": 102.89, "gamma": 97.21}, "sites": [["Rb", "1a", 0, 0, 0], ["Ga", "1f", 0.5, 0, 0.5], ["Sn", "2i", 0.7429, 0.5549, 0.2586], ["F", "2i", 0.3859, 0.2441, 0.4272], ["F", "2i", 0.1223, 0.8373, 0.3652], ["F", "2i", 0.412, 0.1336, 0.7686], ["F", "2i", 0.2773, 0.4429, 0.0721]], "relaxed_in": "r²SCAN+rVV10", "starting_structure": "a calculated one from the Alexandria database"}, "values": {"sites": {"Sn": {"isomer_shift_mm_per_s": 3.59, "quadrupole_splitting_mm_per_s": 1.26, "Vzz_1e21_V_per_m2": -15.0, "asymmetry": 0.21, "Vzz_axis": "at 48° to its shortest bond (to F)"}}}, "ground_state": {"method": "r²SCAN+rVV10", "program": "dft", "energy_above_hull_meV_per_atom": 19, "magnetic_order": "none"}, "notes_on_the_results": {"notes": ["By Löwdin's projections, Sn's valence shell holds 1.73 s and 1.11 p electrons, of which the p orbital along the axis of Vzz holds 0.50 electrons, and the two across it 0.31 each on average. These counts move charge from anions to cations, so they compare only between sites with like neighbours, and to about 0.03 electron. In our tests an imbalance of under 0.2 electron followed the gradient poorly. In a few test crystals an s electron was worth about +3.6 mm/s of shift, and a p electron −0.4.", "The remaining notes are on the crystal's structure and ground state.", "The crystal's strongest bonds, judged by their lengths, formed layers before its relaxation, and now form a three-dimensional network."]}, "run_times": {"this_property": ["r²SCAN+rVV10 single point with electric field gradients (12 atoms, 200 k-points): 13 s on 16 vCPUs (Intel Xeon).", "r²SCAN+rVV10 single point (12 atoms, 200 k-points): 18 s on 16 vCPUs (Intel Xeon).", "Together these used 8.3 vCPU-minutes."]}}